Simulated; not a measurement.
{"formula": "TlFeBr5", "space_group": "P-1", "property": "band gap", "method": {"name": "HSE06, without phonons or spin–orbit coupling, but for the values that name the coupling", "program": "dft", "known_error": "In our tests on 44 magnetic insulators of 3d metals, HSE06 missed the measured gap, mostly an edge of absorption, by 0.7 eV on average, and was usually too wide."}, "notes": ["Whether the gap is direct is judged in the zone of the magnetic cell, which is twice as large as the crystal's primitive cell and folds its bands.", "That is with the moments along c, and is only an estimate, since a magnet's band edges may be other states in the two methods.", "The remaining notes are on the crystal's structure and ground state.", "r²SCAN+U+rVV10 can choose the wrong magnetic order, or give one to a crystal that really has none."], "caution": "The crystal's structure or ground state is in some doubt; see the notes after the results.", "values": {"band_gap_eV": 2.2, "gap_type": "indirect", "least_direct_gap_eV": 2.29, "band_gap_with_spin_orbit_eV": 2.17, "sizes_of_the_largest_moments_within_atomic_spheres_μB": {"Fe": 3.91, "Br": 0.15}}, "structure": {"cell": {"a": 7.38, "b": 7.673, "c": 9.416, "alpha": 98.08, "beta": 105.69, "gamma": 104.62}, "sites": [["Tl", "1a", 0, 0, 0], ["Tl", "1g", 0, 0.5, 0.5], ["Fe", "2i", 0.49, 0.1805, 0.7714], ["Br", "2i", 0.1104, 0.1993, 0.2635], ["Br", "2i", 0.1564, 0.7187, 0.146], ["Br", "2i", 0.3636, 0.8845, 0.6185], ["Br", "2i", 0.3952, 0.214, 0.9933], ["Br", "2i", 0.4005, 0.3992, 0.6414]], "relaxed_in": "r²SCAN+U+rVV10 (U = 2.5 eV on Fe)", "starting_structure": "a calculated one from the Alexandria database"}, "ground_state": {"method": "r²SCAN+U+rVV10", "program": "dft", "energy_above_hull_meV_per_atom": 71, "band_gap_eV": 1.6, "band_gap_with_spin_orbit_eV": 1.57, "magnetic_order": "antiferromagnetic"}, "notes_on_the_results": {"notes": ["The gap with spin–orbit coupling is HSE06's, less the 0.03 eV that the coupling takes from the gap in r²SCAN+U+rVV10 on this structure.", "The remaining notes are on the crystal's structure and ground state.", "The crystal's relaxation moved far from the starting structure."]}, "run_times": {"this_property": ["HSE06 single point with band energies (28 atoms, 6 k-points, bands at 8 k-points, spin-polarised): 2.4 min on 32 vCPUs (Intel Xeon)."]}}